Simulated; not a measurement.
{"molecule": "RuO4", "what": "How ruthenium tetroxide ionises, takes up an electron and breaks into ions, in the gas", "formula": "O4Ru", "about": "Each species is calculated as one molecule in vacuum, in its lowest form found. Molecules are chosen to fill series, and some have never been made.", "series": ["The ions of MO4, in the gas", "The ions of RuOₙ, in the gas", "Ions by the loss of O from MO4, in the gas", "Ions by the loss of O from RuOₙ, in the gas"], "method": {"program": "PySCF 2.15.1, with density fitting. Our own code converges most of its orbitals, by direct minimisation, moves the atoms, and does some of its sums in a faster order.", "structures": "Relaxed in ωB97X-D3(BJ) and def2-TZVP (def2-SVP on C and H past 12 atoms), with core potentials beyond Kr, and with diffuse s and p functions for an anion. Differences of its forces gave the harmonic vibrations. Hirshfeld's charges and spins rest on spherical, spin-restricted Hartree–Fock atoms in their ground configurations, with fractional fillings.", "search": "A neutral's shapes, conformers and spins were searched with the learned potential OrbMol-v2, and then with DFT. Each ion was relaxed in its likely spins, first in def2-SVP, from the neutral's structure, from forms that the potential proposed and, with up to 8 atoms, from stretched and bent ones. It's the lowest form that any start reached, even if its bonds changed. Other isomers weren't searched for, and may lie lower.", "energies": "Differences of single points on those structures, with all electrons and scalar relativity (X2C), in x2c-TZVPPall with diffuse s, p and d functions (on H, x2c-TZVPall with a diffuse s). Each electronic state is the lowest found in ωB97X-D3(BJ), and the other methods start from it. Open shells are unrestricted, and so is a singlet where that was found to lower it. The main method is ωB97M-V, whose VV10 term is added after convergence, and B2GP-PLYP is a double hybrid. Each species has the spin that is lowest in ωB97M-V, unless all three other functionals put another lower. PBE0, and r²SCAN more so, tend to spread a hole or an extra electron too widely, which makes such ions too stable. An anion counts only if it holds its electron, in ωB97M-V and at its own structure, since the energy of one that doesn't depends on the basis.", "CCSD(T)": "On BHandHLYP's determinant of the same state, in x2c-QZVPPall with diffuse s to f functions (on H, x2c-TZVPPall with diffuse s and p). The empty orbitals are cut to the natural ones with fillings over about 10⁻⁴, and MP2 adds the rest. The valence is correlated, with the outer core of groups 1 to 12 and the filled d shell of groups 13 and 14. It isn't extrapolated to a complete basis.", "shared_terms": "Every method's value includes the same spin–orbit shift, from two-component X2C with Boettger's screening, in a split-valence basis, with 30% exact and 70% non-collinear Slater exchange, whose spin part is scaled where a transition metal's spin would otherwise change. In tests that scaling itself lowered a state by up to 0.14 eV (2% of an ionisation energy), and which states had it isn't recorded. The shift can also miss much of a degenerate level's lowering, which matters most in small radicals of heavy metals. Adiabatic values and thresholds are for 0 K, with the same unscaled zero-point energies. Vertical ones have none. An affinity is positive where the anion lies below the neutral.", "neutrals_whose_search_was_refined_in_PBE0-D3(BJ)_in_dft": ["RuO4", "RuO3"]}, "checks_against_measurements": ["On 24 measured vertical ionisation energies of transition metals' compounds (d⁰ and d¹⁰ halides and oxides, metallocenes and two carbonyls), ωB97M-V is off by a mean of 0.22 eV (2.3%), which passes the limit of 5% that was set beforehand, as do its trends. Its mean signed error is -0.7%, and its largest is 0.64 eV. Its differences between related molecules are 32% off, and 27 of the 30 that are clearly not zero have the right sign. The other methods' mean errors are PBE0-D3(BJ) 3.5% on 24, r²SCAN-D4 4.2% on 24, B2GP-PLYP-D3(BJ) 4.2% on 24, CCSD(T) 1.6% on 16.", "On 23 measured adiabatic ionisation energies of transition metals' compounds (small oxides, carbonyls, Cp compounds and three monofluorides), ωB97M-V is off by a mean of 0.22 eV (2.9%), which passes the limit of 5% that was set beforehand, as do its trends. It had no case like this one, so this counts as unchecked.", "On 36 measured adiabatic electron affinities of transition metals' compounds (mostly oxides and carbonyls, with only two halides), ωB97M-V is off by a mean of 0.20 eV (9.8%), which passes the limit of 12% that was set beforehand, as do its trends. It had no case like this one, so this counts as unchecked.", "On 14 measured vertical detachment energies (two thirds of them of metal halides' closed-shell anions), ωB97M-V is off by a mean of 0.13 eV (2.7%), but that is too few to judge. It gave no value for 1 more. Its mean signed error is -2.0%, and its largest is 0.22 eV. Its differences between related molecules are 17% off, and 5 of the 5 that are clearly not zero have the right sign. The other methods' mean errors are PBE0-D3(BJ) 11.1% on 14, r²SCAN-D4 15.0% on 14, B2GP-PLYP-D3(BJ) 5.4% on 14, CCSD(T) 1.2% on 14.", "On 16 measured thresholds of dissociative ionisation (of halomethanes, three hydrides and three carbonyls), ωB97M-V is off by a mean of 0.25 eV (2.1%), which passes the limit of 3% that was set beforehand, as do its trends. It had no case like this one, so this counts as unchecked.", "Vertical affinities and the other thresholds have no check of their own."], "check_of_the_search": "120 of these molecules, of up to 25 atoms, were drawn at random and calculated again from other starts, with twice the search. Of 63 main-group ones, 59 kept their ionisation energies and adiabatic affinity within 0.05 eV (about 0.5% of an ionisation energy), and in 1 a value changed by over 0.2 eV or only one search found the ion. Of 57 with a transition metal, 54 kept their ionisation energies and adiabatic affinity within 0.05 eV (about 0.5% of an ionisation energy), and in none a value changed by over 0.2 eV or only one search found the ion.", "check_in_a_second_code": "Psi4 1.11 repeated ωB97M-V's single points for 56 small molecules drawn at random, from its own first guess and with no search for the electronic state. Of 99 adiabatic ionisation energies and affinities, 88 agree within 0.02 eV (about 0.2% of an ionisation energy, or 1% of an affinity), and 9 differ by over 0.1 eV. In 8 of those Psi4's total energies are the higher, as they would be if it stopped in a higher state. The median difference is 0.3 meV. ", "doubts": ["Some of these results are doubtful; see the notes after them."], "ionisation": {"vertical_ionisation_energy": {"eV": {"ωB97M-V": 12.54, "PBE0-D3(BJ)": 12.48, "r²SCAN-D4": 12.46, "B2GP-PLYP-D3(BJ)": 14.03, "CCSD(T)": 12.77}, "agreement": "They agree on its sign, and span 1.57 eV (13% of ωB97M-V's).", "of_which_eV": {"spin–orbit": 0.0}}, "adiabatic_ionisation_energy": {"eV": {"ωB97M-V": 12.07, "PBE0-D3(BJ)": 12.06, "r²SCAN-D4": 12.08, "B2GP-PLYP-D3(BJ)": 13.53, "CCSD(T)": 12.39}, "agreement": "They agree on its sign, and span 1.47 eV (12% of ωB97M-V's).", "of_which_eV": {"zero-point": -0.07, "spin–orbit": 0.0}}, "the_ion's_relaxation_from_the_neutral's_structure_in_ωB97M-V_eV": -0.4, "the_orbital_that_is_emptied_in_ωB97M-V": {"percent_on": {"O 2p": 99}, "rms_radius_Å": 1.6, "without_that_electron_it_is_a": "doublet"}}, "attachment": {"vertical_electron_affinity": {"eV": {"ωB97M-V": 2.95, "PBE0-D3(BJ)": 2.72, "r²SCAN-D4": 2.24, "B2GP-PLYP-D3(BJ)": 1.71, "CCSD(T)": 2.18}, "agreement": "They agree on its sign, and span 1.24 eV (42% of ωB97M-V's).", "of_which_eV": {"spin–orbit": 0.0}}, "adiabatic_electron_affinity": {"eV": {"ωB97M-V": 3.34, "PBE0-D3(BJ)": 3.14, "r²SCAN-D4": 2.83, "B2GP-PLYP-D3(BJ)": 2.46, "CCSD(T)": 2.82}, "agreement": "They agree on its sign, and span 0.88 eV (26% of ωB97M-V's).", "of_which_eV": {"zero-point": 0.05, "spin–orbit": 0.0}}, "anion's_vertical_detachment_energy": {"eV": {"ωB97M-V": 3.53, "PBE0-D3(BJ)": 3.27, "r²SCAN-D4": 2.77, "B2GP-PLYP-D3(BJ)": 2.03, "CCSD(T)": 2.61}, "agreement": "They agree on its sign, and span 1.50 eV (42% of ωB97M-V's).", "of_which_eV": {"spin–orbit": 0.0}}, "the_ion's_relaxation_from_the_neutral's_structure_in_ωB97M-V_eV": -0.33, "the_extra_electron's_orbital_in_the_relaxed_anion_in_ωB97M-V": {"percent_on": {"O 2p": 60, "Ru 4d": 38}, "rms_radius_Å": 1.6, "without_that_electron_it_is_a": "singlet"}}, "breaking": {"a_threshold_is": "The least energy that an electron has to bring, for two parts at rest in their lowest forms. An ion can appear later than that, since no barrier or rate of breaking is calculated, and attachment happens only at the molecule's resonances, which aren't calculated either. A negative threshold means that the step gives out energy. To break a bond into neutrals or an ion pair, an electron usually has to excite the molecule first, which can take several eV more than the energy given. Only the breaks that are listed were calculated, and another, such as one within a ligand or the loss of H2 or HX, may need less.", "breaks": [{"parts": [{"species": "RuO3", "name": "ruthenium trioxide", "spins": {"RuO3": "singlet", "RuO3⁺": "doublet", "RuO3⁻": "doublet"}, "in_ωB97M-V_eV": {"adiabatic ionisation energy": 11.12, "adiabatic electron affinity": 3.18}}, {"species": "O", "name": "oxygen atom", "spins": {"O": "triplet", "O⁺": "quartet", "O⁻": "doublet"}, "in_ωB97M-V_eV": {"adiabatic ionisation energy": 13.79, "adiabatic electron affinity": 1.47}}], "thresholds": [{"bond dissociation energy at 0 K": "RuO4 → RuO3 + O", "eV": {"ωB97M-V": 3.26, "PBE0-D3(BJ)": 3.77, "r²SCAN-D4": 4.58, "B2GP-PLYP-D3(BJ)": 4.44, "CCSD(T)": 3.89}, "agreement": "They agree on its sign, and span 1.32 eV (40% of ωB97M-V's).", "of_which_eV": {"zero-point": -0.13, "spin–orbit": -0.01}}, {"dissociative ionisation": "e⁻ + RuO4 → RuO3⁺ + O + 2 e⁻", "eV": {"ωB97M-V": 14.38, "PBE0-D3(BJ)": 14.63, "r²SCAN-D4": 15.13, "B2GP-PLYP-D3(BJ)": 17.36, "CCSD(T)": 14.85}, "agreement": "They agree on its sign, and span 2.98 eV (21% of ωB97M-V's).", "of_which_eV": {"zero-point": -0.13, "spin–orbit": -0.01}, "dissociation_energy_of_RuO4⁺_into_these_in_ωB97M-V_eV": 2.31}, {"dissociative ionisation": "e⁻ + RuO4 → RuO3 + O⁺ + 2 e⁻", "eV": {"ωB97M-V": 17.05, "PBE0-D3(BJ)": 17.6, "r²SCAN-D4": 18.27, "B2GP-PLYP-D3(BJ)": 18.09, "CCSD(T)": 17.39}, "agreement": "They agree on its sign, and span 1.22 eV (7% of ωB97M-V's).", "of_which_eV": {"zero-point": -0.13, "spin–orbit": -0.01}, "dissociation_energy_of_RuO4⁺_into_these_in_ωB97M-V_eV": 4.98}, {"dissociative attachment": "e⁻ + RuO4 → RuO3⁻ + O", "eV": {"ωB97M-V": 0.09, "PBE0-D3(BJ)": 0.63, "r²SCAN-D4": 1.58, "B2GP-PLYP-D3(BJ)": 2.0, "CCSD(T)": 1.09}, "agreement": "They agree on its sign, and span 1.91 eV (2122% of ωB97M-V's).", "of_which_eV": {"zero-point": -0.17, "spin–orbit": -0.01}, "dissociation_energy_of_RuO4⁻_into_these_in_ωB97M-V_eV": 3.43}, {"dissociative attachment": "e⁻ + RuO4 → RuO3 + O⁻", "eV": {"ωB97M-V": 1.79, "PBE0-D3(BJ)": 2.41, "r²SCAN-D4": 3.09, "B2GP-PLYP-D3(BJ)": 3.07, "CCSD(T)": 2.5}, "agreement": "They agree on its sign, and span 1.30 eV (73% of ωB97M-V's).", "of_which_eV": {"zero-point": -0.13, "spin–orbit": -0.01}, "dissociation_energy_of_RuO4⁻_into_these_in_ωB97M-V_eV": 5.13}, {"ion pair": "e⁻ + RuO4 → RuO3⁺ + O⁻ + e⁻", "eV": {"ωB97M-V": 12.91, "PBE0-D3(BJ)": 13.26, "r²SCAN-D4": 13.65, "B2GP-PLYP-D3(BJ)": 15.98, "CCSD(T)": 13.46}, "agreement": "They agree on its sign, and span 3.07 eV (24% of ωB97M-V's).", "of_which_eV": {"zero-point": -0.13, "spin–orbit": -0.01}}]}], "notes": ["In ωB97M-V the lowest dissociative ionisation here is e⁻ + RuO4 → RuO3⁺ + O + 2 e⁻, at 14.38 eV. It's the lowest in the other methods too.", "In ωB97M-V the lowest dissociative attachment here is e⁻ + RuO4 → RuO3⁻ + O, at 0.09 eV. It's the lowest in the other methods too."]}, "structures": [{"species": "RuO4", "spin": "singlet", "in_ωB97X-D3(BJ)": {"parts": [{"part": "Ru", "count": 1, "Hirshfeld_charge_e": 1.07}, {"part": "O", "count": 4, "distances_Å": {"Ru–O": 1.656}, "Hirshfeld_charge_e": -0.27}], "angles_degrees": {"O–Ru–O": [109]}, "zero_point_energy_eV": 0.375, "harmonic_wavenumbers_cm⁻¹": "357 359 378 379 379 1051 1051 1051 1052", "atoms_Å": "Ru 0.000 0.000 0.000; O 1.198 -0.916 -0.685; O 0.517 1.566 0.146; O -0.367 -0.602 1.498; O -1.349 -0.049 -0.960"}}, {"species": "RuO4⁺", "spin": "doublet", "⟨S²⟩_in_ωB97M-V": 1.05, "starts_relaxed": {"by the learned potential": 20, "by DFT": 8}, "in_ωB97X-D3(BJ)": {"parts": [{"part": "Ru", "count": 1, "Hirshfeld_charge_e": 1.2, "Hirshfeld_spin": -0.18}, {"part": "O", "count": 2, "distances_Å": {"Ru–O": 1.733}, "Hirshfeld_charge_e": -0.01, "Hirshfeld_spin": 0.78}, {"part": "O", "count": 2, "distances_Å": {"Ru–O": 1.628}, "Hirshfeld_charge_e": -0.09, "Hirshfeld_spin": -0.18}], "angles_degrees": {"O–Ru–O": [99, 111, 112]}, "zero_point_energy_eV": 0.308, "harmonic_wavenumbers_cm⁻¹": "270 280 308 319 370 396 848 1084 1102", "atoms_Å": "Ru 0.000 0.000 0.000; O 1.144 -0.990 -0.846; O 0.513 1.542 0.096; O -0.356 -0.627 1.459; O -1.340 -0.149 -1.090"}}, {"species": "RuO4⁻", "spin": "doublet", "⟨S²⟩_in_ωB97M-V": 0.76, "starts_relaxed": {"by the learned potential": 20, "by DFT": 8}, "in_ωB97X-D3(BJ)": {"parts": [{"part": "Ru", "count": 1, "Hirshfeld_charge_e": 0.82, "Hirshfeld_spin": 0.53}, {"part": "O", "count": 4, "distances_Å": {"Ru–O": 1.703}, "Hirshfeld_charge_e": -0.46, "Hirshfeld_spin": 0.12}], "angles_degrees": {"O–Ru–O": [108, 113]}, "zero_point_energy_eV": 0.322, "harmonic_wavenumbers_cm⁻¹": "222 254 284 341 342 893 943 944 971", "atoms_Å": "Ru 0.000 0.000 0.000; O 1.266 -0.924 -0.665; O 0.530 1.616 0.088; O -0.380 -0.662 1.522; O -1.416 -0.030 -0.945"}}], "notes_on_the_results": {"doubts": ["ωB97M-V's vertical ionisation energy is 0.39 eV (3%) above the measured value that our check had for this molecule. Either may be at fault.", "ωB97M-V is 1.00 eV from CCSD(T) for e⁻ + RuO4 → RuO3⁻ + O (and over 0.35 eV for the adiabatic electron affinity, the vertical electron affinity, the anion's vertical detachment energy and 4 more thresholds), so the main value is unsure.", "CCSD(T) is unsure, since its triples move it by 1.51 eV for e⁻ + RuO4 → RuO3⁻ + O (and over 0.6 eV for the vertical electron affinity, the anion's vertical detachment energy and 5 more thresholds).", "The double hybrid lies 2.34 eV outside the other functionals' range for e⁻ + RuO4 → RuO3⁺ + O⁻ + e⁻ (and over 0.6 eV for the anion's vertical detachment energy, the adiabatic ionisation energy, the vertical ionisation energy and 1 more threshold). Either side may be wrong, as where one determinant describes a species badly.", "In ωB97M-V, RuO4⁺ is a mixture of spins (⟨S²⟩ is 1.05, against 0.75 for a pure doublet), and no energy is corrected for that.", "In the reference determinant of CCSD(T), RuO3⁺ is a mixture of spins (⟨S²⟩ is 0.99, against 0.75 for a pure doublet), which makes CCSD(T) and B2GP-PLYP-D3(BJ) less sure.", "In the reference determinant of B2GP-PLYP-D3(BJ), RuO3⁻ is a mixture of spins (⟨S²⟩ is 0.97, against 0.75 for a pure doublet), which makes B2GP-PLYP-D3(BJ) less sure.", "In ωB97M-V, RuO4⁺ at the neutral's structure is a mixture of spins (⟨S²⟩ is 0.94, against 0.75 for a pure doublet), and no energy is corrected for that.", "In B2GP-PLYP-D3(BJ) and CCSD(T) the adiabatic affinity is above the vertical detachment energy, by up to 0.38 eV in electronic energy, which a method's own lowest structures and states couldn't give. These are single points on ωB97X-D3(BJ)'s, so at least one of the two values is poor there."]}, "run_times": ["ωB97X-D3(BJ) relaxations of a neutral species, with its vibrations, and its single points in four functionals and with spin–orbit coupling, and its ions at that structure, its Hartree–Fock orbitals and its dipole in small fields, in PySCF, 3 runs (1 to 5 atoms): 36 to 906 s each on 4 vCPUs (AMD EPYC).", "CCSD(T) in a quadruple-zeta basis, in PySCF, 12 runs (4 to 5 atoms): 66 to 1,440 s each on 16 vCPUs (AMD EPYC, Intel Xeon).", "search over the ions' shapes, conformers and spins, with the learned potential OrbMol-v2, 2 runs (4 to 5 atoms): 14 to 22 s each on 4 vCPUs (AMD EPYC).", "ωB97X-D3(BJ) relaxations of a cation, with its vibrations, and its single points in four functionals and with spin–orbit coupling, in PySCF, 3 runs (1 to 5 atoms): 7 to 636 s each on 4 vCPUs (AMD EPYC).", "ωB97X-D3(BJ) relaxations of an anion, with its vibrations, and its single points in four functionals and with spin–orbit coupling, in PySCF, 3 runs (1 to 5 atoms): 10 to 835 s each on 4 vCPUs (AMD EPYC).", "CCSD(T) in a quadruple-zeta basis, in PySCF, 3 runs (1 atoms): 5 to 10 s each on 4 vCPUs (AMD EPYC)."]}